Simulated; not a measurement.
{"material": "amorphous SiO₂/largely crystalline HfO₂ with an oxide layer of 75% La and 25% Ac", "family": "dipole layers between amorphous silica and largely crystalline hafnia", "design": {"dopant": "Ac", "codopant": "La", "share": 75}, "added_cations_1e14_per_cm2": {"Ac": 1.81, "La": 5.44}, "method": "Learned potentials made this structure. NEP89 quenched the two films, and PET-MAD relaxed them, and then, with every mass set to 25 u, melted the middle of the stack at 5000 K, held it at 3200 K for 4.5 ps, cooled it to 1400 K in 9 ps and then to 100 K, and relaxed it. r²SCAN at 500 eV (PAW, Γ point, dipole correction) then relaxed it for up to 12 steps, towards 0.12 eV/Å. Atoms tagged 0 stayed where the potentials put them, and those tagged 2 moved as one body. The undoped stacks' and crystalline oxides' values were calculated beforehand in the DFT code, with the same PAW files. A threshold shift is the vacuum step of a blank, which is the same stack with a layer of HfO₂, less this stack's.", "check_against_measurements": "This method missed its check: for six elements, differences between mean shifts were 0.32 V off, where 0.25 was allowed and predicting no change gives 0.44. That supports a large change's direction, and not its size. The other quantities are unchecked. No measured shift was compared for Ac.", "limits": "There is no silicon channel, gate metal or fixed charge, and the layer was put at the interface by hand. The potentials have no explicit long-range electrostatics. PET-MAD's energies favour large dipoles more than r²SCAN's do, so it probably exaggerates differences between layers. The slab's free faces can set its gap. The melt's height is fixed by an assumed volume for each oxide, which the added thickness mostly repeats.", "note": "This is one small glass. Its step scatters from glass to glass by 0.6 to 1.2 V, depending on the layer, so only the mean of many is a prediction. A state's shares are as the DFT code divides it among the atoms, and another division would give other shares.", "zero_of_the_shifts": "The blank only adds HfO₂ to HfO₂, which should shift nothing, yet its vacuum step lies 0.26 ± 0.05 V from that of the stack with no layer, for an unknown cause. So the zero of these shifts is unsure by about that much, and those from the blank were mostly more negative than the measured ones.", "threshold_shift_of_all_cells_V": {"mean": -0.598, "standard_error": 0.068, "cells": 128, "mean_from_the_stack_with_no_layer": -0.333}, "r2SCAN": {"vacuum_step_hafnia_less_silica_eV": 0.395, "slab_gap_eV": 3.158, "highest_filled_state_shares": {"O": 0.94, "Si": 0.0, "Hf": 0.05, "La": 0.0, "Ac": 0.0}, "lowest_empty_state_shares": {"O": 0.48, "Si": 0.01, "Hf": 0.05, "La": 0.34, "Ac": 0.12}, "threshold_shift_V": -0.849, "largest_force_left_eV_per_angstrom": 1.564, "dopants": {"Ac": {"effective_coordination_number": 5.57, "oxygen_bond_angstrom": 2.487, "share_of_its_oxygens_on_Si": 0.09, "share_of_its_oxygens_on_Hf": 0.91}, "La": {"effective_coordination_number": 5.2, "oxygen_bond_angstrom": 2.42, "share_of_its_oxygens_on_Si": 0.46, "share_of_its_oxygens_on_Hf": 0.65}}, "Si_O_Si_bridges": 42, "oxygens_on_one_Si": 12, "O_O_bonds": 0}, "structure_from_the_learned_potentials": {"cell_angstrom": [10.5, 10.5, 30.0], "elements": "O O Si Si Si O O O Si O O Si O O Si O Si O Si Si O O O O O Si O Si O O O O Si O Si Si O O Si O O O O Si O O O O O O Si O O Si O O O O O O Si O Si O Si Si O O O Si Si O O O O O O O Hf O O Hf O Hf O Hf Hf O Hf O Hf Hf O O Hf O O O Hf O O O O O O Hf O O Hf O O Hf O O Hf O Hf O Hf O Hf Hf Hf O Hf O Hf O O O Hf O O O O O O O O O Hf O O Hf La O La O Ac O O O O La O O La O O O Ac O La La", "tags": "11100011100110011011101000011110000000100010011110101111001111101011100022111121112122111221121122212221122111211111211112212211121212112211111211111111111111111111", "positions_angstrom": [[3.194, 0.008, 10.22], [8.857, 9.996, 11.145], [0.917, 7.01, 11.153], [5.177, 0.056, 6.994], [10.236, 8.836, 7.38], [8.065, 0.122, 8.693], [6.74, 4.323, 13.021], [0.311, 0.828, 10.021], [6.08, 0.309, 12.936], [1.141, 4.42, 7.774], [4.697, 5.555, 5.813], [3.311, 3.584, 10.689], [5.662, 9.598, 16.362], [2.021, 5.082, 5.409], [1.091, 3.98, 6.207], [1.676, 8.214, 12.032], [5.574, 8.612, 15.059], [6.965, 6.523, 6.957], [9.434, 10.4, 9.709], [5.739, 4.463, 9.748], [1.38, 6.547, 9.662], [5.476, 10.496, 8.557], [8.238, 6.606, 9.371], [4.266, 1.364, 6.595], [8.49, 2.088, 6.964], [3.159, 6.142, 5.939], [2.283, 10.496, 5.623], [4.796, 10.087, 10.076], [1.004, 5.723, 12.159], [2.279, 2.324, 10.632], [5.403, 5.915, 10.406], [9.384, 10.019, 6.584], [2.674, 8.983, 6.137], [4.204, 9.258, 6.715], [2.622, 1.268, 6.607], [8.585, 3.684, 6.621], [8.774, 4.814, 7.801], [2.877, 6.382, 7.526], [1.938, 0.974, 9.752], [6.706, 0.15, 6.388], [2.934, 7.616, 5.255], [1.292, 8.655, 6.969], [1.374, 8.002, 14.643], [8.154, 0.487, 7.115], [1.854, 2.555, 6.029], [9.933, 7.592, 11.026], [2.997, 4.616, 9.53], [7.71, 0.141, 13.271], [7.198, 3.958, 10.263], [9.471, 7.399, 7.187], [7.725, 4.166, 11.768], [7.084, 4.106, 6.03], [7.105, 7.993, 10.951], [8.75, 9.493, 12.696], [4.702, 8.477, 10.478], [5.561, 6.894, 12.745], [10.009, 3.853, 5.774], [5.543, 4.683, 8.177], [5.438, 9.52, 13.689], [8.335, 5.739, 11.829], [8.431, 7.073, 10.877], [9.058, 3.289, 12.031], [1.255, 9.075, 13.441], [2.164, 1.002, 8.167], [5.646, 7.334, 11.166], [2.068, 5.464, 8.59], [3.237, 4.148, 12.178], [5.659, 0.252, 11.329], [4.837, 3.214, 10.301], [8.352, 6.4, 7.819], [6.032, 5.204, 6.703], [10.206, 9.215, 8.961], [9.331, 3.325, 23.1], [1.825, 10.186, 22.481], [6.504, 1.849, 18.136], [0.761, 2.746, 13.926], [9.013, 6.569, 16.918], [7.616, 8.98, 21.187], [3.268, 8.586, 22.93], [1.21, 0.946, 16.846], [7.652, 4.547, 21.081], [8.453, 1.699, 18.899], [9.91, 8.669, 24.745], [5.914, 3.713, 21.923], [1.856, 1.591, 24.406], [3.037, 1.549, 22.743], [7.398, 6.18, 13.916], [5.005, 5.753, 21.849], [2.615, 3.784, 16.689], [4.085, 3.368, 22.896], [8.643, 1.406, 22.895], [1.55, 1.113, 18.843], [7.399, 6.873, 19.27], [6.767, 4.742, 23.641], [6.023, 0.014, 21.812], [8.593, 3.958, 18.277], [9.722, 7.019, 22.859], [7.169, 7.732, 24.671], [5.893, 6.606, 23.72], [3.605, 0.506, 18.469], [9.836, 10.16, 22.605], [1.461, 3.541, 22.607], [1.937, 8.637, 24.56], [6.744, 2.095, 22.743], [7.077, 4.999, 15.564], [0.582, 6.912, 24.32], [1.679, 6.801, 22.621], [8.166, 1.219, 20.751], [6.164, 7.556, 20.751], [8.536, 2.635, 15.852], [1.848, 5.016, 24.629], [4.755, 2.171, 18.997], [0.574, 4.404, 16.463], [2.815, 8.472, 17.516], [8.801, 5.454, 19.578], [10.287, 6.884, 19.227], [8.676, 5.229, 22.861], [4.955, 1.559, 20.923], [1.176, 3.584, 20.572], [2.502, 3.029, 18.738], [9.022, 4.623, 16.353], [2.98, 5.162, 22.921], [0.468, 3.374, 24.301], [10.229, 9.784, 13.385], [8.338, 8.529, 23.266], [9.852, 1.409, 24.588], [3.576, 9.004, 19.264], [10.145, 4.853, 21.003], [8.829, 0.033, 17.861], [7.336, 10.322, 23.264], [3.96, 5.273, 19.225], [9.872, 5.2, 24.641], [4.673, 7.11, 19.245], [5.353, 8.377, 22.483], [7.414, 6.823, 22.284], [2.924, 8.286, 20.982], [3.898, 6.752, 23.981], [4.264, 0.01, 23.168], [3.129, 4.544, 14.891], [2.107, 1.771, 20.903], [10.422, 4.27, 13.061], [1.465, 9.738, 19.363], [2.602, 5.007, 20.706], [0.644, 10.259, 24.194], [3.233, 10.133, 16.048], [5.452, 9.441, 20.004], [6.097, 2.918, 15.792], [6.87, 7.667, 15.247], [0.94, 7.017, 17.046], [2.67, 5.564, 17.716], [9.318, 5.295, 14.3], [5.229, 3.904, 19.971], [3.565, 2.073, 15.793], [3.293, 6.32, 13.586], [8.379, 7.984, 13.092], [5.506, 1.635, 13.641], [7.606, 8.485, 17.584], [4.593, 3.839, 17.527], [2.163, 10.386, 13.763], [4.163, 7.835, 15.076], [0.386, 8.431, 20.958], [10.444, 2.268, 19.356], [3.12, 2.237, 13.548], [10.088, 1.171, 15.308]]}, "structure_after_r2SCAN": {"cell_angstrom": [10.5, 10.5, 30.0], "elements": "O O Si Si Si O O O Si O O Si O O Si O Si O Si Si O O O O O Si O Si O O O O Si O Si Si O O Si O O O O Si O O O O O O Si O O Si O O O O O O Si O Si O Si Si O O O Si Si O O O O O O O Hf O O Hf O Hf O Hf Hf O Hf O Hf Hf O O Hf O O O Hf O O O O O O Hf O O Hf O O Hf O O Hf O Hf O Hf O Hf Hf Hf O Hf O Hf O O O Hf O O O O O O O O O Hf O O Hf La O La O Ac O O O O La O O La O O O Ac O La La", "tags": "11100011100110011011101000011110000000100010011110101111001111101011100022111121112122111221121122212221122111211111211112212211121212112211111211111111111111111111", "positions_angstrom": [[3.127, 0.039, 10.238], [8.777, 10.131, 11.083], [0.692, 6.872, 11.147], [5.177, 0.056, 6.994], [10.236, 8.836, 7.38], [8.065, 0.122, 8.693], [6.61, 4.261, 12.877], [0.292, 0.866, 9.99], [5.869, 0.298, 12.837], [1.141, 4.42, 7.774], [4.697, 5.555, 5.813], [3.372, 3.62, 10.653], [5.247, 9.586, 16.192], [2.021, 5.082, 5.409], [1.091, 3.98, 6.207], [1.51, 8.111, 11.941], [5.323, 8.586, 14.895], [6.965, 6.523, 6.957], [9.432, 10.425, 9.672], [5.816, 4.42, 9.737], [1.281, 6.435, 9.681], [5.476, 10.496, 8.557], [8.201, 6.646, 9.354], [4.266, 1.364, 6.595], [8.49, 2.088, 6.964], [3.159, 6.142, 5.939], [2.283, 10.496, 5.623], [4.705, 10.044, 10.011], [0.734, 5.679, 12.251], [2.285, 2.382, 10.539], [5.364, 5.861, 10.324], [9.384, 10.019, 6.584], [2.674, 8.983, 6.137], [4.204, 9.258, 6.715], [2.622, 1.268, 6.607], [8.585, 3.684, 6.621], [8.774, 4.814, 7.801], [2.877, 6.382, 7.526], [1.91, 1.009, 9.73], [6.706, 0.15, 6.388], [2.934, 7.616, 5.255], [1.292, 8.655, 6.969], [1.059, 7.949, 14.518], [8.154, 0.487, 7.115], [1.854, 2.555, 6.029], [9.786, 7.587, 10.97], [3.05, 4.642, 9.492], [7.509, 0.195, 13.216], [7.284, 3.912, 10.221], [9.471, 7.399, 7.187], [7.758, 4.198, 11.766], [7.084, 4.106, 6.03], [6.865, 8.064, 10.646], [8.558, 9.59, 12.58], [4.47, 8.43, 10.282], [5.312, 6.949, 12.559], [10.009, 3.853, 5.774], [5.543, 4.683, 8.177], [5.236, 9.482, 13.531], [7.985, 5.833, 11.738], [8.222, 7.204, 10.892], [9.09, 3.546, 12.306], [1.004, 8.975, 13.288], [2.164, 1.002, 8.167], [5.47, 7.334, 10.973], [2.068, 5.464, 8.59], [3.24, 4.127, 12.155], [5.592, 0.179, 11.225], [4.873, 3.188, 10.26], [8.352, 6.4, 7.819], [6.032, 5.204, 6.703], [10.206, 9.215, 8.961], [8.506, 3.332, 22.828], [1.0, 10.192, 22.21], [5.815, 1.828, 17.915], [0.488, 2.44, 13.79], [8.214, 6.225, 17.108], [6.75, 8.986, 20.889], [2.443, 8.593, 22.658], [0.835, 1.385, 16.562], [6.819, 4.65, 20.763], [7.814, 1.789, 18.618], [9.085, 8.676, 24.473], [5.123, 3.781, 21.636], [1.031, 1.598, 24.134], [2.212, 1.556, 22.472], [7.034, 6.15, 13.703], [4.188, 5.769, 21.616], [1.789, 3.364, 16.326], [3.26, 3.374, 22.624], [7.818, 1.413, 22.624], [0.894, 1.087, 18.621], [6.543, 6.903, 19.034], [5.942, 4.748, 23.369], [5.149, -0.099, 21.578], [7.854, 3.864, 18.057], [8.897, 7.026, 22.587], [6.344, 7.739, 24.399], [5.068, 6.612, 23.448], [2.936, 0.384, 18.179], [9.011, 10.167, 22.333], [0.636, 3.548, 22.335], [1.112, 8.644, 24.288], [5.92, 2.071, 22.297], [6.421, 4.997, 15.289], [-0.243, 6.919, 24.048], [0.854, 6.808, 22.349], [7.756, 1.395, 20.489], [5.267, 7.439, 20.492], [7.712, 2.512, 15.668], [1.024, 5.023, 24.357], [4.053, 2.062, 18.786], [-0.298, 3.9, 15.703], [2.137, 8.331, 17.173], [8.026, 5.55, 19.178], [9.49, 7.037, 18.998], [7.851, 5.236, 22.589], [4.08, 1.415, 20.629], [0.336, 3.603, 20.323], [1.968, 2.91, 18.457], [8.214, 4.484, 16.109], [2.154, 5.169, 22.649], [-0.357, 3.381, 24.029], [10.011, 9.753, 13.331], [7.514, 8.536, 22.994], [9.027, 1.416, 24.316], [2.776, 8.884, 18.992], [9.323, 4.855, 20.63], [8.32, 0.105, 17.595], [6.51, 10.329, 22.992], [3.067, 5.097, 18.752], [9.047, 5.206, 24.369], [3.74, 6.94, 18.988], [4.528, 8.384, 22.211], [6.577, 6.85, 22.031], [2.118, 8.277, 20.731], [3.073, 6.759, 23.71], [3.439, 0.017, 22.896], [1.945, 4.607, 14.589], [1.261, 1.742, 20.624], [10.404, 4.351, 13.65], [0.732, 9.665, 18.953], [1.804, 4.946, 20.361], [-0.181, 10.266, 23.922], [2.803, 10.0, 15.843], [4.611, 9.312, 19.722], [5.381, 2.873, 15.57], [6.696, 7.75, 15.074], [0.194, 6.972, 16.746], [1.578, 5.224, 17.356], [8.91, 5.558, 14.315], [4.382, 3.867, 19.681], [3.085, 2.053, 15.339], [3.053, 6.261, 13.443], [8.113, 8.066, 12.695], [5.132, 1.57, 13.465], [7.065, 8.574, 17.556], [3.784, 3.851, 17.092], [2.034, 10.195, 13.509], [3.946, 7.749, 14.895], [-0.415, 8.521, 20.719], [9.835, 2.377, 18.883], [2.629, 1.966, 13.115], [9.522, 1.295, 15.148]]}, "run_times": ["melt and quench of 2 cells with the learned potential PET-MAD, 64 runs (164 atoms): 1,995 to 6,386 s each on 4 vCPUs (AMD EPYC, Intel Xeon).", "r²SCAN relaxation, 128 runs (164 atoms): 280 to 3,078 s each on 16 vCPUs (AMD EPYC, Intel Xeon).", "HSE06 single point, 4 runs (164 atoms): 790 to 1,304 s each on 16 vCPUs (AMD EPYC, Intel Xeon)."]}